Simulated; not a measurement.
{"formula": "RaLaCuS3", "space_group": "Cmcm", "property": "electric field gradients and quadrupole couplings", "method": {"name": "r²SCAN+rVV10", "program": "dft", "known_error": "In our tests on 74 crystals, 83 quadrupole couplings of various elements lay typically 10% from the measured ones, and within 25% four times in five, though small ones can be far off."}, "notes": ["The gradients are for atoms at rest. Vzz is the tensor's principal value of largest size. A coupling is the size of eQVzz/h, for the isotope's tabulated quadrupole moment Q (Stone, IAEA, INDC(NDS)-0833, 2021). A site's number counts its element's sites in the structure's order.", "We haven't compared a gradient at Ra with measurement, so the known error doesn't cover it.", "The values leave out spin–orbit coupling.", "The remaining notes are on the crystal's structure and ground state.", "Nearly all the compounds of Ra from which the hull is built are copies of like elements' compounds, so a missing competing phase is likelier than usual.", "r²SCAN+rVV10 puts Cu's and Ag's filled d levels too high, so such a compound's gap is typically 0.6 to 1.1 eV too narrow, and can close."], "caution": "Some of these results are doubtful; see the notes after them.", "structure": {"cell": {"a": 4.17, "b": 13.728, "c": 10.754}, "sites": [["Ra", "4c", 0, 0.2579, 0.25], ["La", "4a", 0, 0, 0], ["Cu", "4c", 0, 0.5354, 0.25], ["S", "4c", 0, 0.9382, 0.25], ["S", "8f", 0, 0.3662, 0.5727]], "relaxed_in": "r²SCAN+rVV10", "starting_structure": "a guess, made by putting other elements into another crystal's structure, with its cell estimated from like compounds, by learned potentials and a fit to DFT's volumes"}, "values": {"sites": {"Ra": {"Vzz_1e21_V_per_m2": 5.26, "asymmetry": 0.99}, "La": {"Vzz_1e21_V_per_m2": 4.59, "asymmetry": 0.45, "isotope": "139La", "quadrupole_coupling_size_MHz": 22.9, "highest_NQR_line_MHz": 4.79}, "Cu": {"Vzz_1e21_V_per_m2": -2.11, "asymmetry": 0.11, "Vzz_axis": "along c", "isotope": "63Cu", "quadrupole_coupling_size_MHz": 11.2, "highest_NQR_line_MHz": 5.61}, "S1": {"Vzz_1e21_V_per_m2": 5.83, "asymmetry": 0.96, "isotope": "33S", "quadrupole_coupling_size_MHz": 9.79, "highest_NQR_line_MHz": 5.6}, "S2": {"Vzz_1e21_V_per_m2": 5.53, "asymmetry": 0.12, "isotope": "33S", "quadrupole_coupling_size_MHz": 9.28, "highest_NQR_line_MHz": 4.65}}}, "ground_state": {"method": "r²SCAN+rVV10", "program": "dft", "energy_above_hull_meV_per_atom": 0, "magnetic_order": "none"}, "notes_on_the_results": {"notes": ["By Löwdin's projections, Cu's d orbitals hold 9.78 electrons, and dxy + dx²−y² − (dxz + dyz)/2 − dz² is +0.03, with z along the axis of Vzz. These counts move charge from anions to cations, so they compare only between sites with like neighbours, and to about 0.03 electron. A positive imbalance makes Vzz more positive, but uneven p orbitals, which aren't counted, often outweigh it.", "Where the asymmetry is near 1, Vzz's sign and axis say little."]}, "run_times": {"this_property": ["r²SCAN+rVV10 single point with electric field gradients (12 atoms, 144 k-points): 90 s on 4 vCPUs (Intel Xeon).", "r²SCAN+rVV10 single point (12 atoms, 144 k-points): 99 s on 4 vCPUs (Intel Xeon).", "Together these used 13 vCPU-minutes."]}}